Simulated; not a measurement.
{"formula": "Ru6ZnP4", "space_group": "P-6m2", "property": "orbital make-up of the electronic states", "method": {"name": "r²SCAN, with Löwdin's projections of the states", "program": "our DFT code", "known_error": "In our tests on 61 crystals, our DFT code and VASP agreed within 0.05 eV on a centre and 1 point on a share nine times in ten, but another choice of orbitals often changes a share by 10 to 60% of itself, and typically moves a centre by 0.1 eV, or by 0.3 for an early metal's d and 0.7 for a metal's p."}, "notes": ["Our DFT code projects the states on free atoms' orbitals, made orthogonal by Löwdin's method, and our own script averages over energy, so counts and shares are approximate.", "A shell's centre is the mean energy of the middle 80% of its filled states, over all its element's atoms, and its marks are the means around their 10% and 90% points. Its count includes its share of the bonds, so a formally empty shell has one too.", "In our tests against measurement (in arXiv:1505.05245 and arXiv:2007.11150), r²SCAN put the d states of Zn and Cd 1.6 to 3.2 eV too high.", "Energies are from the Fermi level, and states are counted down to −12 eV, or −17 for Zn 3d and P 3p. A shell may have gaps between its marks, so its centre is a mean and needn't be a level. Weight in a distant band can pull a mark far out, and the centre too.", "Densities of states are of both spins, and are converged to about 5%, except beside narrow peaks and in dips. Those at the Fermi level are averaged over about 0.1 eV, so beside a steep edge they take in its tail.", "The rest of the states lies in shells that aren't named, such as most elements' outer s, or in no orbital, as between the atoms. Most metals' empty p shells aren't projected on, so their neighbours' counts and shares take in part of that weight."], "structure": {"cell": {"a": 7.007, "c": 3.476}, "sites": [["Ru", "3j", 0.5379, 0.4621, 0], ["Ru", "3k", 0.1908, 0.8092, 0.5], ["Zn", "1a", 0, 0, 0], ["P", "1c", "1/3", "2/3", 0], ["P", "3k", 0.8132, 0.1868, 0.5]], "relaxed_in": "r²SCAN", "starting_structure": "a calculated one from the Alexandria database"}, "values": {"filled_shells": {"Ru 4d": {"electrons_per_atom": 7.3, "centre_eV": -2.89, "lower_mark_eV": -6.2, "upper_mark_eV": -0.7}, "Zn 3d": {"electrons_per_atom": 10.0, "centre_eV": -7.5, "lower_mark_eV": -7.7, "upper_mark_eV": -6.9}, "P 3p": {"electrons_per_atom": 3.4, "centre_eV": -5.3, "lower_mark_eV": -7.4, "upper_mark_eV": -2.1}}, "states_at_the_fermi_level_per_eV_per_atom": 0.43, "mean_states_per_eV_per_atom_in_ranges_from_the_fermi_level": {"−1.5 to 0 eV": 0.94, "−0.3 to 0 eV": 0.39, "0 to 0.3 eV": 0.48, "0 to 1.5 eV": 0.44}, "shares_at_the_fermi_level_percent": {"Ru 4d": 78, "P 3p": 10, "the rest": 11}, "states_at_the_fermi_level_per_eV_per_atom_of_its_element": {"Ru 4d": 0.61, "Zn 3d": 0.007, "P 3p": 0.12}}, "ground_state": {"method": "r²SCAN", "program": "our DFT code", "energy_above_hull_meV_per_atom": 46, "magnetic_order": "none"}, "notes_on_the_results": {"notes": ["Within 1.5 eV of the Fermi level the density of states, per eV and atom and averaged over about 0.1 eV, is highest (1.28) at −0.70 eV. It stays above half of that from −1.73 to −0.43 eV, which reaches beyond those 1.5 eV. Within 1.5 eV of the Fermi level it is lowest (0.28) at +0.80 eV."]}, "run_times": {"this_property": ["Our DFT code, r²SCAN single point with density of states (11 atoms, 360 k-points, 2,299-point k-mesh for the density of states): 25 s on 16 vCPUs (AMD EPYC)."]}}